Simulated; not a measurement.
{"formula": "SbSI", "space_group": "Pnma", "property": "lattice thermal conductivity", "of": {"temperature_K": 600}, "method": {"name": "the phonons' Boltzmann equation with three-phonon, four-phonon and isotope scattering, and wave-like tunnelling between branches, on forces from r²SCAN+rVV10", "program": "The DFT code, phono3py 4.13 and FourPhonon 1.3, with our own scripts for the force constants", "known_error": "In our tests near 300 K, some in PBEsol, crystals that were too anharmonic for this method or had imaginary modes came out at 0.3 to 4 times the measured value."}, "notes": ["Wavevectors q are in the reciprocal axes of the conventional cell.", "The values leave out spin–orbit coupling.", "The remaining notes are on the crystal's structure and ground state.", "The gap in r²SCAN+rVV10 is typically 20 to 30% too narrow, by our tests.", "With spin–orbit coupling a gap in r²SCAN+rVV10 is usually too narrow, so it needn't be nearer the real one than the gap without."], "caution": "Some of these results are doubtful; see the notes after them.", "structure": {"cell": {"a": 8.632, "b": 4.086, "c": 10.234}, "sites": [["Sb", "4c", 0.1174, 0.25, 0.1239], ["S", "4c", 0.3459, 0.25, 0.4549], ["I", "4c", 0.0092, 0.25, 0.6731]], "relaxed_in": "r²SCAN+rVV10", "starting_structure": "a measured one from the Crystallography Open Database"}, "values": {"conductivity_W_per_m_K": null}, "ground_state": {"method": "r²SCAN+rVV10", "program": "dft", "energy_above_hull_meV_per_atom": 0, "magnetic_order": "none"}, "notes_on_the_results": {"notes": ["The conductivity isn't settled, since at 600 K the calculated widths of its phonons are on average 8.0% of their frequencies, and we trust this perturbation theory only up to 8%. Without four-phonon scattering, whose calculated rates are unsure once they are so high, the mean width would be 5.0%. The fitted force constants give no imaginary phonon.", "The solution itself came to 0.74 W/(m K), as a mean over directions. That and the figures below may be far off, and count as no values. In our tests, crystals that were too anharmonic mostly came out at 0.4 to 0.9 times their measured conductivities, but CuI at 4 times. The force constants were fitted to the forces in 118 randomly displaced supercells, with Born charges found by perturbation theory with r²SCAN.", "By direction, the solution came to 0.27 W/(m K) along a, 1.60 along b and 0.35 along c. The lowest isn't settled, since much of it is tunnelling between modes, which this method overestimates across weakly bound layers or chains. The middle principal value, 0.35, may be too high, since 32% of it is tunnelling between modes, which this method overestimates across weakly bound chains or molecules.", "The heat capacity is 1.36 MJ/(m³ K). In displacements as large as classical thermal motion's, the cubic forces are 24% of the harmonic ones. The strongest bonds set that figure, which says little of a loosely held atom. Over all the modes, most of which carry little heat, the phonons' widths are on average 8.0% of their frequencies, and would be 5.0% without four-phonon scattering. Four-phonon collisions make 23% of the scattering of those that carry the heat.", "Half of the heat is carried by phonons below 37 cm⁻¹, and nine tenths below 96, in a spectrum that reaches 327 and whose widest gap runs from 253 to 315. Half is carried by free paths of over 5.5 nm, in modes that hold 3.1% of the heat capacity. Half is carried by phonons that are faster than 1.5 km/s, and half by those that live longer than 3.8 ps. These medians follow whichever modes still carry the heat, so more scattering can raise them.", "By frequency, in steps of 20 cm⁻¹ from zero, the shares of the heat are 21, 35, 20, 9, 6, 2 and 2%, with 5% above 140. By branch, counted from the lowest at each wavevector, the first 6 carry 19, 17, 17, 9, 6 and 4%, and the other 30 together 29%.", "These are the 8 modes with the largest shares of the heat on this mesh of 735 wavevectors, each with its number of equivalent wavevectors, its frequency, speed and lifetime, and their joint share: branch 3 at q = (0, 1/15, 0), ×2, 19 cm⁻¹, 3.4 km/s, 15 ps, 1.9%; branch 3 at q = (0, 0, 1/7), ×2, 12 cm⁻¹, 2.4 km/s, 37 ps, 1.9%; branch 3 at q = (1/7, 1/15, 1/7), ×8, 25 cm⁻¹, 2.8 km/s, 5.7 ps, 1.4%; branch 2 at q = (0, 1/15, 1/7), ×4, 12 cm⁻¹, 1.6 km/s, 28 ps, 1.3%; branch 3 at q = (1/7, 1/15, 0), ×4, 22 cm⁻¹, 3.0 km/s, 8.0 ps, 1.3%; branch 1 at q = (1/7, 1/15, 1/7), ×8, 13 cm⁻¹, 1.6 km/s, 16 ps, 1.3%; branch 3 at q = (0, 1/15, 1/7), ×4, 23 cm⁻¹, 3.1 km/s, 7.3 ps, 1.3%; branch 3 at q = (1/7, 0, 1/7), ×4, 16 cm⁻¹, 2.1 km/s, 14 ps, 1.1%. The modes nearest Γ also stand for the longer waves that the mesh misses, so their shares, and those of the lowest frequencies, depend on the mesh. The four-phonon rates are sampled at random, so the lifetime and share of a mode that is scattered mostly that way can be far off.", "It would be 35% higher without four-phonon scattering, the same with one isotope of each element, and 5% lower by relaxation times, which treat every collision as resisting the flow. Tunnelling between modes gives 20% of it, or 0.14 W/(m K), which is left out of the shares of the heat above. Our own correction for the longest sound waves, which phono3py's mesh samples poorly, gives 6% of the conductivity. In grains of 100 nm, whose walls scatter every phonon, it is 0.68 W/(m K), or 92% as much. That includes 0.15 W/(m K) of tunnelling, which was calculated again with the walls' scattering added to the modes' widths. Of the heat in those grains, tunnelling aside, half is carried below 39 cm⁻¹ and nine tenths below 98, and the lowest three branches carry 49%. Tunnelling isn't calculated again for the mean values without four-phonon scattering and with one isotope of each element, but is held at 0.14 W/(m K).", "By the fitted force constants, the lowest optical mode at Γ is 26 cm⁻¹, moving the atoms mostly along b, with 86% of its kinetic energy on Sb; and the lowest mode of the waves that double the cell, at q = (1/2, 0, 0), is 20 cm⁻¹, moving the atoms mostly along c, with 47% of its kinetic energy on I, 42% on Sb and 11% on S. Under 40 cm⁻¹ the fit can be off by tens of cm⁻¹, and can hide a weak instability. A mode can be low because its atoms are heavy, so these shares needn't show which atom is held most loosely.", "At 600 K its phonons are strongly damped. Heat then also shifts their frequencies, which is left out, and can change the value by a third or more.", "A separate calculation of its harmonic spectrum, by frozen waves, found no imaginary mode at its own wavevectors.", "The remaining notes are on the crystal's structure and ground state.", "Only estimates put some other structures of this formula higher, so one may still be lower. They rest on stored DFT results in the DFT code's r²SCAN, shifted by a fit to the scale of the DFT code's r²SCAN+rVV10. Only the shift depends on structures that a learned potential relaxed."]}, "run_times": {"this_property": ["Drawing of randomly displaced supercells: 3 s on 4 vCPUs (AMD EPYC).", "r²SCAN+rVV10 single point, 122 runs: from 9 s (36 atoms, 2×2×2 k-mesh) to 54 s (60 atoms, 18 k-points) on 16 vCPUs, summing to 35 min.", "r²SCAN DFPT permittivity and Born charges with their ground state (12 atoms, 40 k-points, further k-points of its own for the field's response): 70 s on 16 vCPUs (AMD EPYC).", "phono3py and FourPhonon, phonon Boltzmann transport with three-phonon scattering and randomly sampled four-phonon processes, after a fit of force constants to given forces (12 atoms, 735 three-phonon q-points): 3.8 min on 16 vCPUs (Intel Xeon).", "Together these used 11 vCPU-hours."]}}